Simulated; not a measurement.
{"formula": "Ca2MgPd2", "space_group": "P4/mbm", "property": "electric field gradients and quadrupole couplings", "method": {"name": "r²SCAN", "program": "our DFT code", "known_error": "In our tests on 74 crystals, 83 quadrupole couplings of various elements lay typically 10% from the measured ones, and within 25% four times in five, though small ones can be far off."}, "notes": ["The gradients are for atoms at rest. Vzz is the tensor's principal value of largest size. A coupling is the size of eQVzz/h, for the isotope's tabulated quadrupole moment Q (Stone, IAEA, INDC(NDS)-0833, 2021).", "The gradient at Pd is what is left of large parts that cancel. In our repeats of gradients over 0.3 × 10²¹ V/m² that passed our other checks, our DFT code's and VASP's sizes differed by over a quarter at 3 of 36 sites of Pd and 12 of 55 of Pt."], "caution": "Some of these results are doubtful; see the notes after them.", "values": {"sites": {"Ca": {"Vzz_1e21_V_per_m2": -2.05, "asymmetry": 0.8, "isotope": "43Ca", "quadrupole_coupling_size_MHz": 2.02, "highest_NQR_line_MHz": 0.403}, "Mg": {"Vzz_1e21_V_per_m2": 1.71, "asymmetry": 0.0, "Vzz_axis": "along c", "isotope": "25Mg", "quadrupole_coupling_size_MHz": 8.23, "highest_NQR_line_MHz": 2.47}, "Pd": {"Vzz_1e21_V_per_m2": 7.38, "asymmetry": 0.3, "isotope": "105Pd", "quadrupole_coupling_size_MHz": 118, "highest_NQR_line_MHz": 34.7}}}, "structure": {"cell": {"a": 7.449, "c": 4.101}, "sites": [["Ca", "4g", 0.1667, 0.6667, 0], ["Mg", "2b", 0, 0, 0.5], ["Pd", "4h", 0.3662, 0.8662, 0.5]], "relaxed_in": "r²SCAN", "starting_structure": "a calculated one from the Open Quantum Materials Database"}, "ground_state": {"method": "r²SCAN", "program": "our DFT code", "energy_above_hull_meV_per_atom": 65, "magnetic_order": "none"}, "notes_on_the_results": {"notes": ["At Ca and Pd, a coarser mesh of k-points may change the gradient by up to a quarter, or by 0.04 × 10²¹ V/m² where it is small.", "The remaining notes are on the crystal's structure and ground state.", "The crystal lies 65 meV per atom above another structure of this formula, one from the Materials Project in space group Immm."]}, "run_times": {"this_property": ["Our DFT code, r²SCAN single point with electric field gradients (10 atoms, 1,782 k-points): 21 s on 16 vCPUs (Intel Xeon).", "Our DFT code, r²SCAN single point with electric field gradients (10 atoms, 792 k-points): 48 s on 4 vCPUs (Intel Xeon).", "Together these used 8.8 vCPU-minutes."]}}